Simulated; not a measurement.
{"title": "CF₃• taking H from (*Si)₃CH, on 4H-SiC(000-1), with one H on each top C atom", "sort": "abstraction by a radical", "process": "chemical etching, by neutral molecules or atoms in a vacuum, with no ions, light or solvent", "equation": "(*Si)₃CH + CF₃(g) → (*Si)₃C• + CHF₃(g)", "notation": "A star marks an atom that is bound to the rest of the solid, a dot a dangling bond, and (g) one molecule or atom in the gas.", "surface": "4H-SiC(000-1), with one H on each top C atom.", "molecules": ["CF₃, trifluoromethyl radical"], "series": [{"series": "A radical takes an atom from the surface (the surface: 4H-SiC(000-1), with one H on each top C atom; the site: 1; the bond: to H; the atom's end groups: H; the atom's bonds to the solid: 3)", "what_changes": "the etchant", "here": "CF₃"}, {"series": "A radical takes an atom from the surface (the etchant: CF₃; the atom's end groups: H; the atom's bonds to the solid: 3; the kind of bond: an end group's)", "what_changes": "the surface and its site", "here": "4H-SiC(000-1), with one H on each top C atom; site 1; (*Si)₃CH; bond to H"}], "method": {"slab": "The slab was cut from the bulk crystal, with 4 bilayers and an H-capped back. The lowest bilayer and its H are held. For this record DFT relaxed all but the 36 held atoms of the slab's 120 (Si₄₈C₄₈H₂₄), in a periodic cell of 10.65 by 10.65 Å at 120° (0.98 nm²) that is 27.5 Å high. The cell's sides and the held atoms' places were set beforehand, with our DFT code, another plane-wave PAW code.", "dft": "Plane-wave PAW DFT in VASP 6.6.1, with a cutoff of 500 eV, the Γ point alone, Gaussian smearing of 0.01 eV and a dipole correction. Each gas is one molecule in a box, at the same cutoff. The PAW datasets are VASP's C_GW_new, F_GW_new, H_GW and Si, whose projectors are applied in real space on slabs. Structures were converged on r²SCAN+rVV10's own forces, to 0.03 eV/Å unless a doubt says otherwise, by our optimiser, in which a learned potential only chooses the next point. Each energy is then a single point from a fresh start, with its total moment held at a whole number. Where a closed shell on a slab had orbitals that polarise easily, or a narrow gap, a start with opposed moments was tried too, and a triplet if that won, if the gap was narrow or, in r²SCAN+rVV10, if one atom had filled and empty levels close together. A molecule with a small gap was tried at other total moments. Other methods began from r²SCAN+rVV10's moments, and on a slab kept an open shell's total. The lowest state is given, and that search can miss a lower one. The values in HSE06-D3(BJ), rev-vdW-DF2 and RPBE are such single points on r²SCAN+rVV10's structures, and not those methods' own minima or saddles. RPBE has no dispersion term, so can put a state that dispersion binds, as it does a large adsorbed molecule, far too high. Short launches in RPBE start each run, seed its spins, and print the charges of r²SCAN+rVV10's orbitals, which they then hold still. Their energies and forces, of which VASP can warn, aren't used. HSE06's exact exchange is on VASP's coarser grid (PRECFOCK = Fast), which by an estimate puts about 1% of such cases off by 0.02 to 0.05 eV, or over 10% of a small value.", "search": "Paths were searched with the potential PET-MAD (PET-MAD-S 1.6, learned from r²SCAN without spin), with D3(BJ) added. From 1 choice of reacting atoms it relaxed 103 poses with the bonds half made, tried to climb from 9 of them to saddles, and drove the bonds from 10 other starts, and found 17 paths, repeats included. 3 of the lowest paths were then tried in DFT. The record gives one that runs downhill from the gas if there is one, and otherwise the lowest, preferring those without side reactions. Each saddle has a negative curvature in DFT, and was followed down on both sides. A lower path, or another reaction altogether, may exist. Any barrier between the gas and the path's start wasn't searched for in DFT. Beside those counts, a second search from 30 new starts, with another learned potential, offered DFT one further path. The lowest product was also sought by a second search, from new starts.", "clusters": "A value “on a cluster” is the slab's in HSE06-D3(BJ), plus the named method's less HSE06-D3(BJ)'s on C2H10F3Si3, which is cut from each structure around the reacting atoms, with H on its 9 cut bonds. A gas is its own cluster. Those runs are PySCF's, all-electron and scalar-relativistic (X2C), with density fitting and no counterpoise correction. The functionals are in x2c-TZVPPall with added diffuse functions, and the VV10 and rVV10 terms are evaluated on densities that were converged without them. CCSD(T) is on restricted Hartree–Fock orbitals in x2c-TZVPPall, with a frozen core, and without the empty natural orbitals that MP2 and HSE06 hardly fill. MP2 adds those orbitals and the step to x2c-QZVPPall with diffuse functions, without extrapolating. Whatever the cluster leaves out, such as most of a molecule's binding by dispersion, stays the hybrid's. As a test of the cut, the change from r²SCAN+rVV10 to HSE06-D3(BJ) in the barrier differs by 0.01 eV between cluster and slab, or 7% of that value. In six steps of deposition, ωB97M-V's values on a cluster lay a mean 0.07 eV (6%) from its values on the whole slab in our DFT code, mostly binding more, and 0.19 eV (25%) for one adsorption.", "zero_point_terms": "They are harmonic, from the vibrations of 9 atoms at and around the reacting bonds, with all the others held. DFT's are from central differences of 0.03 Å, which soften the turning of an X–H, so that a free H₂'s or HF's reads up to about 200i cm⁻¹. "}, "known_errors": ["For five abstractions of H from silanes and germane by H or Br atoms in the gas, whose measured activation energies are 0.03 to 0.22 eV, r²SCAN+rVV10 and HSE06-D3(BJ) gave no barrier, and CCSD(T) on r²SCAN+rVV10's paths was 67% too low, so all missed our mark. These checks, and any counts of repeated searches, are from calculations in our DFT code, another code. The quickest 26 of 28 steps that were searched afresh in both codes had the same sort of outcome, though in one a search found only a part of the path. Their r²SCAN+rVV10 barriers and other energies differed by a mean 0.018 eV (under 2%), and by at most 0.05 eV but for two reaction energies (0.13 and 0.28 eV), whose searches probably found different products. The other 2 weren't compared.", "In a random 44 steps with a whole barrier, a harder search from another seed moved that by a mean 0.04 eV (3%), and lowered no highest saddle by over 0.05 eV, but in two it found only a barrier 0.3 or 0.5 eV (5 or 48%) higher. Of eight with a partial or stray path, it lowered one by 1.05 eV (75% of those barriers' mean). Of 11 with no barrier, it gave a saddle in one. ", "Energies are electronic ones, extrapolated to no smearing, with no zero-point, thermal or entropy terms and no spin–orbit coupling. They hold for this slab and coverage, and the slab's size wasn't varied for this case."], "doubts": ["Semilocal DFT spreads an unpaired electron too widely, which usually lowers a radical's barriers, and can remove them."], "reacting_bonds": {"mechanism_searched": "The radical takes H from C, and leaves with it.", "site_and_mechanism": "directly", "bonds_to_form": ["C121–H109"], "bonds_to_break": ["C85–H109"]}, "outcome": "One saddle was found on the path. The step's largest rise is from the path's end to the products apart.", "values": [{"quantity": "barrier", "definition": "The energy of the saddle less that of the path's start.", "eV": {"r²SCAN+rVV10": 0.14, "CCSD(T) on a cluster": 0.31, "HSE06-D3(BJ)": 0.2, "rev-vdW-DF2": 0.04, "RPBE": 0.17, "ωB97M-V on a cluster": 0.3}, "agreement": "The slab's 3 methods with dispersion span 0.16 eV, or 114% of r²SCAN+rVV10's value.", "zero_point_term_to_add_eV": {"r²SCAN+rVV10": -0.14}}, {"quantity": "saddle's energy from the gas", "definition": "The energy of the saddle less that of the reactants apart. It's negative where the saddle lies below the gas's level.", "eV": {"r²SCAN+rVV10": -0.05, "CCSD(T) on a cluster": 0.16, "HSE06-D3(BJ)": 0.03, "rev-vdW-DF2": -0.14, "RPBE": 0.27, "ωB97M-V on a cluster": 0.13}, "agreement": "The slab's 3 methods with dispersion lie on both sides of zero, and span 0.17 eV. RPBE, without dispersion, has the opposite sign to r²SCAN+rVV10. CCSD(T) on a cluster has the opposite sign to r²SCAN+rVV10. ωB97M-V on a cluster has the opposite sign to r²SCAN+rVV10.", "zero_point_term_to_add_eV": {"r²SCAN+rVV10": -0.13}}, {"quantity": "reverse barrier", "definition": "The energy of the saddle less that of the path's end.", "eV": {"r²SCAN+rVV10": 0.49, "CCSD(T) on a cluster": 0.73, "HSE06-D3(BJ)": 0.57, "rev-vdW-DF2": 0.44, "RPBE": 0.59, "ωB97M-V on a cluster": 0.7}, "agreement": "The slab's 3 methods with dispersion span 0.13 eV, or 27% of r²SCAN+rVV10's value.", "zero_point_term_to_add_eV": {"r²SCAN+rVV10": -0.18}}, {"quantity": "largest rise", "definition": "Each method's own largest rise from one state to a later one, between the reactants and the products, among the states that it calculated. In r²SCAN+rVV10 it's from the path's end to the products apart.", "eV": {"r²SCAN+rVV10": 0.29, "CCSD(T) on a cluster": 0.31, "HSE06-D3(BJ)": 0.3, "rev-vdW-DF2": 0.31, "RPBE": 0.27, "ωB97M-V on a cluster": 0.3}, "agreement": "The slab's 3 methods with dispersion span 0.02 eV, or 7% of r²SCAN+rVV10's value.", "zero_point_term_to_add_eV": {"r²SCAN+rVV10": 0.0}}, {"quantity": "adsorption energy", "definition": "The energy of the path's start less that of the reactants apart. It's negative where the gas binds, before it reacts. Only places near the reacting sites were searched.", "eV": {"r²SCAN+rVV10": -0.2, "CCSD(T) on a cluster": -0.16, "HSE06-D3(BJ)": -0.17, "rev-vdW-DF2": -0.18, "RPBE": 0.1, "ωB97M-V on a cluster": -0.17}, "agreement": "The slab's 3 methods with dispersion agree on the sign, and span 0.03 eV, or 15% of r²SCAN+rVV10's value. RPBE, without dispersion, has the opposite sign to r²SCAN+rVV10.", "zero_point_term_to_add_eV": {"r²SCAN+rVV10": 0.01}}, {"quantity": "reaction energy", "definition": "The energy of the products apart less that of the reactants apart. It's negative where the step releases energy. The surface after was relaxed from this path's end, and may not be in its lowest form.", "eV": {"r²SCAN+rVV10": -0.25, "CCSD(T) on a cluster": -0.32, "HSE06-D3(BJ)": -0.24, "rev-vdW-DF2": -0.27, "RPBE": -0.3, "ωB97M-V on a cluster": -0.3}, "agreement": "The slab's 3 methods with dispersion agree on the sign, and span 0.03 eV, or 12% of r²SCAN+rVV10's value. RPBE, without dispersion, has the same sign as r²SCAN+rVV10.", "zero_point_term_to_add_eV": {"r²SCAN+rVV10": 0.06}}, {"quantity": "reaction energy before anything leaves", "definition": "The energy of the path's end less that of the reactants apart.", "eV": {"r²SCAN+rVV10": -0.54, "CCSD(T) on a cluster": -0.58, "HSE06-D3(BJ)": -0.54, "rev-vdW-DF2": -0.58, "RPBE": -0.32, "ωB97M-V on a cluster": -0.57}, "agreement": "The slab's 3 methods with dispersion agree on the sign, and span 0.04 eV, or 7% of r²SCAN+rVV10's value. RPBE, without dispersion, has the same sign as r²SCAN+rVV10.", "zero_point_term_to_add_eV": {"r²SCAN+rVV10": 0.06}}, {"quantity": "desorption energy of what leaves", "definition": "The energy of the products apart less that of the path's end. It includes the surface's relaxation afterwards, and no barrier to it was searched for.", "eV": {"r²SCAN+rVV10": 0.29, "CCSD(T) on a cluster": 0.26, "HSE06-D3(BJ)": 0.3, "rev-vdW-DF2": 0.31, "RPBE": 0.02, "ωB97M-V on a cluster": 0.27}, "agreement": "The slab's 3 methods with dispersion agree on the sign, and span 0.02 eV, or 7% of r²SCAN+rVV10's value.", "zero_point_term_to_add_eV": {"r²SCAN+rVV10": 0.0}}], "rate_constants": {"about": "log₁₀ of rates in s⁻¹ over one saddle at one site, by harmonic transition-state theory. Each takes its method's energies, and r²SCAN+rVV10's quantum vibrations of the atoms that the zero-point terms cover, with those under 50 cm⁻¹ raised to that. The spread is that of the methods with dispersion. It isn't the whole error, since tunnelling, other paths, anharmonic motion and the other atoms' entropy are left out. None is given where a barrier is too low for the theory, or from a molecule that the method binds by under 3kT. They haven't been checked against measurements, and aren't rates of growth or etching.", "tables": [{"of": "From the gas over the saddle. It's for a free site and an ideal gas at 1 Torr, and holds while adsorbed molecules mostly desorb again. None is given where they would mostly fill the site.", "rates": [{"celsius": 25, "log10_per_second": {"r²SCAN+rVV10": 4.4, "CCSD(T) on a cluster": 0.9, "HSE06-D3(BJ)": 3.1, "rev-vdW-DF2": null, "RPBE": -1.1, "ωB97M-V on a cluster": 1.4}}, {"celsius": 250, "log10_per_second": {"r²SCAN+rVV10": 3.6, "CCSD(T) on a cluster": 1.6, "HSE06-D3(BJ)": 2.8, "rev-vdW-DF2": 4.5, "RPBE": 0.5, "ωB97M-V on a cluster": 1.9}, "spread_in_decades": 2.9}, {"celsius": 600, "log10_per_second": {"r²SCAN+rVV10": 3.4, "CCSD(T) on a cluster": 2.2, "HSE06-D3(BJ)": 2.9, "rev-vdW-DF2": 3.9, "RPBE": 1.5, "ωB97M-V on a cluster": 2.4}, "spread_in_decades": 1.7}]}, {"of": "From the path's start over the saddle. The molecule can desorb instead, so this doesn't rank gases by how readily they react. Another stretch of the step rises by more than this barrier, so the whole step can be slower.", "rates": [{"celsius": 25, "log10_per_second": {"r²SCAN+rVV10": null, "CCSD(T) on a cluster": 8.9, "HSE06-D3(BJ)": 10.8, "rev-vdW-DF2": null, "RPBE": null, "ωB97M-V on a cluster": 9.2}}, {"celsius": 250, "log10_per_second": {"r²SCAN+rVV10": null, "CCSD(T) on a cluster": 10.3, "HSE06-D3(BJ)": 11.4, "rev-vdW-DF2": null, "RPBE": null, "ωB97M-V on a cluster": 10.5}}]}, {"of": "Backwards from the path's end over the saddle. The molecule can desorb instead, so this doesn't rank gases by how readily they react.", "rates": [{"celsius": 25, "log10_per_second": {"r²SCAN+rVV10": 6.8, "CCSD(T) on a cluster": 2.7, "HSE06-D3(BJ)": 5.5, "rev-vdW-DF2": 7.7, "RPBE": null, "ωB97M-V on a cluster": 3.4}, "spread_in_decades": 5.0}, {"celsius": 250, "log10_per_second": {"r²SCAN+rVV10": 9.2, "CCSD(T) on a cluster": 6.8, "HSE06-D3(BJ)": 8.4, "rev-vdW-DF2": 9.7, "RPBE": null, "ωB97M-V on a cluster": 7.2}, "spread_in_decades": 2.9}, {"celsius": 600, "log10_per_second": {"r²SCAN+rVV10": 10.5, "CCSD(T) on a cluster": 9.1, "HSE06-D3(BJ)": 10.1, "rev-vdW-DF2": 10.8, "RPBE": null, "ωB97M-V on a cluster": 9.3}, "spread_in_decades": 1.7}]}]}, "notes": ["Where two minima follow each other on the path, the saddle between them wasn't located. They can differ in conformation or in bonding.", "A separate search over sites and conformers found no product of this equation alone that lies more than 0.05 eV below this path's.", "In the potential, 7 of the 17 paths that were found reached the product with no saddle."], "states": {"about": "All of these are r²SCAN+rVV10's, unless a key names another method. An atom's number is its place in the cell, and a bonded neighbour is any atom within about 1.3 times the sum of the covalent radii, which at a saddle can be a mere contact. Energies count from the surface before the step, with any arriving gas far away. An imaginary wavenumber is from DFT's curvature along a direction that the optimiser's model gave, so its size is roughly a lower limit. Stiff vibrations are the harmonic ones above 1300 cm⁻¹, of the atoms around the reacting bonds alone. An atom's moment is that within its Voronoi cell. A slab's gap and edges are those of the whole thin slab at its k-points, surface states and underside included, so they aren't the material's own. Where a molecule has no bound empty level, its LUMO is a state of its box. The dipole is the whole cell's, and is positive where its positive end is on top. Bader's charges are from VASP's smooth valence density, in basins that critic2 found, and in tests lay up to 0.23 e from those of our DFT code (about 6% of Si's, and 10% of H's). ", "in_order": [{"state": "the surface before the step", "is": "a minimum", "lengths_Å": {"C85–H109": 1.1}, "stiff_vibrations_per_cm": [2985], "bonded_neighbours_Å": {"C85": "H109 1.10, Si82 1.87, Si73 1.87, Si83 1.87", "H109": "C85 1.10"}, "bader_charges_e": {"C85": -2.11, "H109": 0.02}, "gap_eV": {"r²SCAN+rVV10": 2.93, "HSE06-D3(BJ)": 3.52}, "band_edges_from_the_vacuum_eV": {"r²SCAN+rVV10": {"highest_filled": -4.09, "lowest_empty": -1.16}, "HSE06-D3(BJ)": {"highest_filled": -4.45, "lowest_empty": -0.93}}, "dipole_e_Å": 1.14}, {"state": "the arriving gas", "is": "a molecule of CF₃", "bonded_neighbours_Å": {"C121": "F122 1.32, F123 1.32, F124 1.32"}, "bader_charges_e": {"C121": 1.97}, "moments_muB": {"molecule": 1.0, "C121": 0.73}, "homo_lumo_gap_eV": {"r²SCAN+rVV10": 3.85, "HSE06-D3(BJ)": 4.78}}, {"state": "the path's start", "is": "a minimum", "energy_eV": -0.2, "lengths_Å": {"C121–H109": 2.7, "C85–H109": 1.1}, "stiff_vibrations_per_cm": [2991], "bonded_neighbours_Å": {"C85": "H109 1.10, Si73 1.87, Si82 1.87, Si83 1.87", "H109": "C85 1.10", "C121": "F123 1.32, F122 1.32, F124 1.32"}, "bader_charges_e": {"C85": -2.1, "H109": 0.02, "C121": 1.97, "sum over the atoms from the gas": -0.02}, "moments_muB": {"cell": 1.0, "C121": 0.69}, "gap_eV": {"r²SCAN+rVV10": 1.22, "HSE06-D3(BJ)": 1.74}, "dipole_e_Å": 1.06}, {"state": "intermediate 1", "is": "a minimum", "energy_eV": -0.16, "lengths_Å": {"C121–H109": 2.29, "C85–H109": 1.11}}, {"state": "the saddle", "is": "a saddle", "energy_eV": -0.05, "lengths_Å": {"C121–H109": 1.49, "C85–H109": 1.24}, "angles_deg": {"C85–H109–C121": 178}, "imaginary_wavenumber_per_cm": 831, "bonded_neighbours_Å": {"C85": "H109 1.24, Si82 1.87, Si73 1.87, Si83 1.87", "H109": "C85 1.24", "C121": "F122 1.34, F123 1.34, F124 1.34"}, "bader_charges_e": {"C85": -2.17, "H109": 0.15, "C121": 1.84}, "moments_muB": {"cell": 1.0, "C121": 0.39, "C85": 0.28}, "gap_eV": {"r²SCAN+rVV10": 1.03, "HSE06-D3(BJ)": 1.67}, "dipole_e_Å": 0.86}, {"state": "the path's end", "is": "a minimum", "energy_eV": -0.54, "lengths_Å": {"C121–H109": 1.1, "C85–H109": 2.14}, "stiff_vibrations_per_cm": [1385, 1389, 2966], "bonded_neighbours_Å": {"C85": "Si82 1.84, Si83 1.84, Si73 1.84", "H109": "C121 1.10", "C121": "H109 1.10, F123 1.34, F122 1.34, F124 1.34"}, "bader_charges_e": {"C85": -2.22, "H109": 0.18, "C121": 1.8}, "moments_muB": {"cell": 1.0, "C85": 0.65}, "gap_eV": {"r²SCAN+rVV10": 1.04, "HSE06-D3(BJ)": 1.67}, "dipole_e_Å": 0.75}, {"state": "the surface after the step", "is": "a minimum", "bonded_neighbours_Å": {"C85": "Si82 1.84, Si73 1.84, Si83 1.84"}, "bader_charges_e": {"C85": -2.21}, "moments_muB": {"cell": 1.0, "C85": 0.74}, "gap_eV": {"r²SCAN+rVV10": 1.2, "HSE06-D3(BJ)": 1.86}, "band_edges_from_the_vacuum_eV": {"r²SCAN+rVV10": {"highest_filled": -4.19, "lowest_empty": -2.99}, "HSE06-D3(BJ)": {"highest_filled": -4.57, "lowest_empty": -2.71}}, "dipole_e_Å": 1.08}, {"state": "the leaving gas", "is": "a molecule of CHF₃", "lengths_Å": {"C121–H109": 1.09}, "stiff_vibrations_per_cm": [1367, 1367, 3102], "bonded_neighbours_Å": {"H109": "C121 1.09", "C121": "H109 1.09, F123 1.34, F124 1.34, F122 1.34"}, "bader_charges_e": {"H109": 0.11, "C121": 1.89}, "homo_lumo_gap_eV": {"r²SCAN+rVV10": 9.8, "HSE06-D3(BJ)": 10.61}}]}, "structures": {"about": "Positions in Å of the reacting groups and the atoms that hold them, with the vacuum along +z. The minima and saddles are r²SCAN+rVV10's. The slab is periodic in its plane, so two bonded atoms may be printed a cell apart.", "the path's start": "Si73 -0.89 4.61 15.04; Si82 -3.55 3.07 15.04; Si83 -3.55 6.15 15.05; C85 -2.66 4.61 15.64; H109 -2.66 4.60 16.74; C121 -3.55 6.15 18.76; F122 -4.17 5.06 19.17; F123 -2.30 6.19 19.20; F124 -4.22 7.24 19.12", "the saddle": "Si73 -0.88 4.61 15.04; Si82 -3.56 3.06 15.04; Si83 -3.56 6.16 15.04; C85 -2.66 4.61 15.58; H109 -2.66 4.61 16.82; C121 -2.68 4.66 18.31; F122 -3.33 3.59 18.79; F123 -1.43 4.66 18.78; F124 -3.31 5.77 18.72", "the path's end": "Si73 -0.87 4.61 15.04; Si82 -3.56 3.06 15.04; Si83 -3.56 6.16 15.05; C85 -2.66 4.61 15.47; H109 -2.59 4.47 17.61; C121 -2.66 4.54 18.71; F122 -3.31 3.49 19.22; F123 -1.43 4.58 19.25; F124 -3.31 5.66 19.07"}, "notes_on_the_results": {"doubts": ["It ends on a hexagonally stacked bilayer, which is one of this polytype's two sorts of terrace."]}, "run_times": ["search for the step's paths with the learned potential PET-MAD and D3(BJ) (124 atoms): 733 s on 16 vCPUs (AMD EPYC).", "starts for a second search with the learned potential PET-MAD and D3(BJ) (124 atoms): 222 s on 8 vCPUs (AMD EPYC).", "searches for saddles and their ends with a learned potential, and not DFT (124 atoms): 18 s on one shared H100.", "single points on a second search's paths with the learned potential PET-MAD and D3(BJ) (124 atoms): 56 s on 4 vCPUs (AMD EPYC).", "search for the lowest product with the learned potential PET-MAD and D3(BJ) (124 atoms): 115 s on 16 vCPUs (AMD EPYC).", "first guesses at the step's saddles with the learned potential PET-MAD and D3(BJ) (124 atoms): 229 s on 16 vCPUs (AMD EPYC).", "relaxations with a learned potential, and not DFT (119 atoms): 4 s on one shared H100.", "checks of the proposed structures with the learned potential PET-MAD and D3(BJ) (124 atoms): 38 s on 8 vCPUs (AMD EPYC).", "single points of a molecule or a capped cluster in HSE06-D3(BJ), ωB97M-V, r²SCAN+rVV10, in a triple-zeta basis, in PySCF, 7 runs (4 to 18 atoms): 27 to 307 s each on 8 vCPUs (AMD EPYC, Intel Xeon).", "CCSD(T) of a molecule or a capped cluster in a triple-zeta basis, with MP2 in a quadruple-zeta one, in PySCF, 3 runs (4 to 14 atoms): 24 to 70 s each on 8 vCPUs (AMD EPYC, Intel Xeon).", "CCSD(T) of a molecule or a capped cluster in a triple-zeta basis, with MP2 in a quadruple-zeta one, in PySCF, 4 runs (13 to 18 atoms): 112 to 2,396 s each on 16 vCPUs (AMD EPYC, Intel Xeon)."]}